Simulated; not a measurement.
{"formula": "AuTeO4", "space_group": "P2_1/c", "property": "plasma frequency and Fermi velocity", "method": {"name": "r²SCAN", "program": "The DFT code and BoltzTraP2 26.3.1", "known_error": "In our tests on 28 metals, its plasma frequencies missed the measured ones by 13% in the median and were mostly too high, most of all in the magnets Fe and FeSn, at 1.7 and 2.6 times the measured."}, "notes": ["BoltzTraP2 interpolated the bands from 5402 irreducible k-points. The sums over the Fermi surface are at 300 K, without spin–orbit coupling. The plasma frequency is Drude's, unscreened. All electrons are taken to have one mean free path λ, which isn't calculated. Correlations that make electrons heavier are left out.", "These are the figures of the magnetic order that is given, and can change much with that order.", "The remaining notes are on the crystal's structure and ground state.", "Without a U, r²SCAN can turn an insulating oxide or halide with moments into a metal.", "r²SCAN can give a metal moments that are too large, or that the real one lacks, and can choose the wrong order."], "caution": "Some of these results are doubtful; see the notes after them.", "structure": {"cell": {"a": 5.807, "b": 4.825, "c": 5.392, "beta": 105.66}, "sites": [["Au", "2a", 0, 0, 0], ["Te", "2d", 0.5, 0, 0.5], ["O", "4e", 0.1763, 0.1372, 0.3707], ["O", "4e", 0.3986, 0.6809, 0.2776]], "relaxed_in": "r²SCAN", "starting_structure": "a calculated one from the Alexandria database"}, "values": {"plasma_frequency_eV": 0.62, "rms_fermi_velocity_1e5_m_per_s": 1.65, "resistivity_times_mean_free_path_1e-16_ohm_m2": 253, "lowest_plasma_frequency_eV": 0.53, "highest_plasma_frequency_eV": 0.67, "resistivity_times_mean_free_path_along_best_axis_1e-16_ohm_m2": 207, "resistivity_times_mean_free_path_along_worst_axis_1e-16_ohm_m2": 317}, "ground_state": {"method": "r²SCAN", "program": "dft", "energy_above_hull_meV_per_atom": 72, "magnetic_order": "antiferromagnetic"}, "notes_on_the_results": {"notes": ["The plasma frequency is 0.67 eV at 15° from [10−1], 0.65 along b and 0.53 at 11° from [101], with a root mean square of 0.62. On their own k-mesh, these sums have 0.066 states per eV and atom at the Fermi level.", "The resistivity times λ is 207 × 10⁻¹⁶ Ω m² at 11° from c, 258 along b and 317 at 11° from the normal to the bc plane, with a harmonic mean of 253.", "In this method it has few carriers, whose number rests on a slight overlap of the bands, so these figures are only rough."]}, "run_times": {"this_property": ["r²SCAN single point with band energies, 14 runs (12 atoms, 648 k-points, spin-polarised): from 33 s (bands at 320 k-points) to 82 s (bands at 900 k-points) on 16 vCPUs (AMD EPYC), summing to 12 min.", "BoltzTraP2, band interpolation and Boltzmann transport, 3 runs (12 atoms, 4 bands): from 3 s (253 irreducible k-points) to 14 s (1,938 irreducible k-points) on 4 vCPUs (AMD EPYC), summing to 21 s.", "BoltzTraP2, band interpolation and Boltzmann transport (12 atoms, 4 bands, 5,402 irreducible k-points): 2.7 min on 32 vCPUs (AMD EPYC).", "Together these used 4.7 vCPU-hours."]}}